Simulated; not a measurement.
{"formula": "Cd3ZnTe4", "space_group": "I-42m", "property": "point defect", "of": {"defect": "Ce on Cd's site", "site": ["Cd", "2a", 0, 0, 0]}, "method": {"name": "HSE06 supercell at one k-point, with the atoms held where r²SCAN+rVV10 left them after a search in PBEsol, and corrected for its size", "program": "VASP 6.6.1, with our DFT code for the band gap and the permittivities, and pydefect 0.10.1 for the correction", "known_error": "Levels of a 4f shell weren't checked against measurement, but in r²SCAN Eu's lay 1.1 and 2.9 eV nearer the valence band, in two crystals, than an empirical model of spectra puts them."}, "notes": ["Where Ce has a partly filled d or f shell, its levels are less sure, since its structures and spins are r²SCAN's, and a hybrid too can misplace such a shell. Spin–orbit coupling is left out, though it is strong in the f shell of Ce.", "Only the nearest neighbours are listed, so longer bonds may be left out.", "The remaining notes are on the crystal's structure and ground state.", "The gap in r²SCAN+rVV10 is typically 20 to 30% too narrow, by our tests.", "With spin–orbit coupling a gap in r²SCAN+rVV10 is usually too narrow, so it needn't be nearer the real one than the gap without."], "caution": "Some of these results are doubtful; see the notes after them.", "values": {"host_band_gap_eV": 1.71, "stable_charges": [1, 0], "further_charges_may_be_stable": true, "transition_levels": [{"charges": "+1/0", "above_valence_band_eV": null, "below_conduction_band_eV": null}]}, "structure": {"cell": {"a": 6.409, "c": 12.79}, "sites": [["Cd", "2a", 0, 0, 0], ["Cd", "4d", 0, 0.5, 0.25], ["Zn", "2b", 0, 0, 0.5], ["Te", "8i", 0.2377, 0.2377, 0.3803]], "relaxed_in": "r²SCAN+rVV10", "starting_structure": "a calculated one from the Alexandria database"}, "ground_state": {"method": "r²SCAN+rVV10", "program": "our DFT code", "energy_above_hull_meV_per_atom": 4, "magnetic_order": "none"}, "notes_on_the_results": {"notes": ["Charges from +2 to 0 were calculated, in a supercell of 48 atoms whose images lie 12.0 Å apart. There, at one mean-value k-point, away from Γ, VASP relaxed nine defect structures with PBEsol, and then, with r²SCAN+rVV10, the best at each charge that the defect held. A relaxation stops, often at its first step in the second functional, once it is predicted to gain under 4 meV more in the first or 8 meV in the second, and that gain is counted. One that runs out of steps may have up to 50 meV left. The size correction (after Kumagai and Oba) uses a static permittivity of 10.4 to 10.5 by axis. Of two sites it is on the one that is lowest at a charge of +2, by 0.07 eV in PBEsol. Its other charges were started only there, and on another site its levels may differ.", "VASP then ran HSE06 on two of the defect's structures and on the perfect cell, with the atoms held. Those are the states that were stable in r²SCAN or might become so, and the hybrid hasn't tested any other charge. The valence-band top is the perfect cell's highest level, moved by r²SCAN's step from its k-point to the true top, and the gap of 1.7 eV is HSE06's by our DFT code. These values leave out spin–orbit coupling, which narrows the ground state's gap by 0.27 eV.", "As the Fermi level rises through the gap, the defect's charge goes from +1 to 0. (+1/0) isn't settled: at a charge of 0, a further electron may well be held like the one before it, but this method can't show by how much. It isn't known whether the defect can turn negative.", "Counting from the valence-band top, the study from r²SCAN+rVV10's energies, in the same gap, has (+1/0) not settled.", "At a charge of +1, with one unpaired electron and 97% of the atoms' spin on one Ce, it has 4 Te at 3.04 Å, where Cd had 4 Te at 2.83 Å.", "These further numbers aren't settled. By HSE06's own states, at +1 and 0, (+1/0) lies 0.57 eV inside the conduction band."]}, "run_times": {"this_property": ["Our DFT code, r²SCAN single point, 2 runs (8 atoms): 5 s (32 k-points) and 12 s (147 k-points) on 4 vCPUs (Intel Xeon).", "Our DFT code, r²SCAN single point with band energies, 3 runs (8 atoms): from 6 s (32 k-points, bands at 3 k-points) to 19 s (32 k-points, bands at 39 k-points) on 4 vCPUs, summing to 40 s.", "Our DFT code, HSE06 single point (8 atoms, 75 k-points): 46 s on 16 vCPUs (Intel Xeon).", "Our DFT code, r²SCAN DFPT Γ-point phonons, permittivity and Born charges with their ground state (8 atoms, 5×5×5 k-mesh, 7×7×7 k-mesh for the density and further k-points of its own for the field's response): 4.1 min on 4 vCPUs (Intel Xeon 6975P-C).", "pydefect, finite-size charge corrections, 7 runs: 2 to 3 s each on 4 vCPUs (AMD EPYC), summing to 16 s.", "Its runs, timed or not, include those on the perfect crystal, and the semilocal search for the defect's structures."]}}